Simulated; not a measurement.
{"formula": "La2YRhPd2Sn3", "space_group": "Amm2", "property": "orbital make-up of the electronic states", "method": {"name": "r²SCAN, with Löwdin's projections of the states", "program": "our DFT code", "known_error": "In our tests on 61 crystals, our DFT code and VASP agreed within 0.05 eV on a centre and 1 point on a share nine times in ten, but another choice of orbitals often changes a share by 10 to 60% of itself, and typically moves a centre by 0.1 eV, or by 0.3 for an early metal's d and 0.7 for a metal's p."}, "notes": ["Our DFT code projects the states on free atoms' orbitals, made orthogonal by Löwdin's method, and our own script averages over energy, so counts and shares are approximate.", "A shell's centre is the mean energy of the middle 80% of its filled states, over all its element's atoms, and its marks are the means around their 10% and 90% points. Its count includes its share of the bonds, so a formally empty shell has one too.", "Energies are from the Fermi level, and states are counted down to −12 eV, or −17 for La 5d, Y 4d, Sn 5s and Sn 5p. A shell may have gaps between its marks, so its centre is a mean and needn't be a level. Weight in a distant band can pull a mark far out, and the centre too.", "Densities of states are of both spins, and are converged to about 5%, except beside narrow peaks and in dips. Those at the Fermi level are averaged over about 0.1 eV, so beside a steep edge they take in its tail.", "The rest of the states lies in shells that aren't named, such as most elements' outer s, or in no orbital, as between the atoms. Most metals' empty p shells aren't projected on, so their neighbours' counts and shares take in part of that weight.", "The d shells of La and Y are wide enough to take in part of the neighbours' states, so their weight in the filled states and at the Fermi level can be too high.", "The f shell of La is empty in the free atom, so its count is mixed in from other states, and its weight in the filled states and at the Fermi level depends much on the projection.", "These states are calculated without spin–orbit coupling, which would split Sn 5p."], "structure": {"cell": {"a": 4.129, "b": 13.231, "c": 7.574}, "sites": [["La", "4d", 0, 0.2061, 0], ["Y", "2a", 0, 0, 0.3871], ["Rh", "2a", 0, 0, 0.7865], ["Pd", "4e", 0.5, 0.1623, 0.2936], ["Sn", "2b", 0.5, 0, 0.0425], ["Sn", "4e", 0.5, 0.1212, 0.666]], "relaxed_in": "r²SCAN", "starting_structure": "a calculated one from the Open Quantum Materials Database"}, "values": {"filled_shells": {"La 5d": {"electrons_per_atom": 2.2, "centre_eV": -2.32, "lower_mark_eV": -5.9, "upper_mark_eV": -0.3}, "La 4f": {"electrons_per_atom": 0.2, "centre_eV": -1.77, "lower_mark_eV": -4.0, "upper_mark_eV": -0.3}, "Y 4d": {"electrons_per_atom": 1.9, "centre_eV": -2.3, "lower_mark_eV": -5.9, "upper_mark_eV": -0.3}, "Rh 4d": {"electrons_per_atom": 8.4, "centre_eV": -2.35, "lower_mark_eV": -3.9, "upper_mark_eV": -1.0}, "Pd 4d": {"electrons_per_atom": 9.3, "centre_eV": -3.36, "lower_mark_eV": -4.0, "upper_mark_eV": -2.4}, "Sn 5s": {"electrons_per_atom": 1.3, "centre_eV": -7.49, "lower_mark_eV": -9.1, "upper_mark_eV": -3.6}, "Sn 5p": {"electrons_per_atom": 2.8, "centre_eV": -2.51, "lower_mark_eV": -5.1, "upper_mark_eV": -0.4}}, "states_at_the_fermi_level_per_eV_per_atom": 0.36, "mean_states_per_eV_per_atom_in_ranges_from_the_fermi_level": {"−1.5 to 0 eV": 0.62, "−0.3 to 0 eV": 0.52, "0 to 0.3 eV": 0.33, "0 to 1.5 eV": 0.49}, "shares_at_the_fermi_level_percent": {"Sn 5p": 29, "La 5d": 28, "Y 4d": 13, "Rh 4d": 8, "Pd 4d": 6, "La 4f": 3, "Sn 5s": 1, "the rest": 11}, "states_at_the_fermi_level_per_eV_per_atom_of_its_element": {"La 5d": 0.46, "La 4f": 0.053, "Y 4d": 0.42, "Rh 4d": 0.27, "Pd 4d": 0.1, "Sn 5s": 0.015, "Sn 5p": 0.31}}, "ground_state": {"method": "r²SCAN", "program": "our DFT code", "energy_above_hull_meV_per_atom": 12, "magnetic_order": "none"}, "notes_on_the_results": {"notes": ["Within 1.5 eV of the Fermi level the density of states, per eV and atom and averaged over about 0.1 eV, is highest (0.93) at −0.40 eV. It stays above half of that from −2.23 to −0.12 eV, which reaches beyond those 1.5 eV. Within 1.5 eV of the Fermi level it is lowest (0.31) at +0.60 eV."]}, "run_times": {"this_property": ["Our DFT code, r²SCAN single point with density of states (9 atoms, 324 k-points, 1,600-point k-mesh for the density of states): 54 s on 16 vCPUs (AMD EPYC)."]}}